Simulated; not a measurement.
{"formula": "CsSCN", "space_group": "Pnma", "property": "a first look at the mean thermal expansion and, from orthorhombic up, each axis's", "method": {"name": "quasi-harmonic phonons in a learned potential, starting from the crystal as relaxed in r²SCAN+rVV10", "program": "the learned potential PET-OMat", "settings": {"potential": "PET-OMat"}, "run_in": "PET-OMat", "in_general": "The potential, not DFT, relaxes the crystal, whose phonons are calculated with it pulled and pushed. Grüneisen's relation gives the expansion, at the volume of 0 K. A potential's phonons can change erratically with strain. Which axis expands most is often wrong. The potential gives the forces and stresses. Our own scripts relax the crystal and take its compliance and force constants by finite differences, phonopy interpolates those, and the scripts sum over the modes."}, "caution": "Some of these results are doubtful; see the notes after them.", "structure": {"cell": {"a": 7.885, "b": 6.186, "c": 8.346}, "sites": [["Cs", "4c", 0.1768, 0.25, 0.1094], ["C", "4c", 0.1697, 0.25, 0.5605], ["N", "4c", 0.2845, 0.25, 0.4698], ["S", "4c", 0.0153, 0.25, 0.6906]], "relaxed_in": "r²SCAN+rVV10", "starting_structure": "a calculated one from the Materials Project"}, "values": {"mean_linear_thermal_expansion_at_300_K_by_a_learned_potential_in_10⁻⁶/K": null, "mean_linear_thermal_expansion_from_300_to_1000_K_by_a_learned_potential_in_10⁻⁶/K": null, "mean_Grüneisen_parameter_at_300_K_by_a_learned_potential": null, "thermal_pressure_coefficient_at_300_K_by_a_learned_potential_in_MPa/K": null, "Reuss_bulk_modulus_at_300_K_by_a_learned_potential_in_GPa": null, "heat_capacity_at_constant_pressure_at_300_K_by_a_learned_potential_in_J/(K·mol_of_atoms)": null, "thermal_expansion_along_a_at_300_K_by_a_learned_potential_in_10⁻⁶/K": null, "thermal_expansion_along_b_at_300_K_by_a_learned_potential_in_10⁻⁶/K": null, "thermal_expansion_along_c_at_300_K_by_a_learned_potential_in_10⁻⁶/K": null}, "notes_on_the_results": {"notes": ["Thermal expansion, quasi-harmonic to first order, in the learned potential PET-OMat, which learned PBE. The potential itself relaxed the crystal, to 28.37 Å³ per atom (12% more than in r²SCAN+rVV10), and every value here is for that structure, which DFT didn't relax. The expansion isn't settled, since some modes change so steeply with strain that the approximation fails by 300 K, as it does near a soft mode or in a very anharmonic crystal. Taken at face value it gives a mean linear coefficient of 82.7 × 10⁻⁶/K. The numbers that follow may be far off, and aren't counted as results. The phonons are on a dense mesh, with the crystal pulled and pushed a little. The axes are those of its cell in Pnma, with a = 8.30, b = 6.50 and c = 8.41 Å. The values along them are very unsure: the length of our pulls alone can part two equivalent directions by 10 × 10⁻⁶/K, as it did when hcp Zr was treated as orthorhombic. It leaves out electrons, spins, defects, melting and other changes of phase, and any anharmonicity beyond the modes' shift with strain.", "Structure as PET-OMat, and not DFT, relaxed it: {\"group\": \"Pnma\", \"cell\": {\"a\": 8.303, \"b\": 6.502, \"c\": 8.409}, \"sites\": [[\"Cs\", \"4c\", 0.1773, 0.25, 0.1038], [\"C\", \"4c\", 0.1814, 0.25, 0.5577], [\"N\", \"4c\", 0.2941, 0.25, 0.4697], [\"S\", \"4c\", 0.0295, 0.25, 0.6809]]} Neighbours: Cs has 4 N (1 at 3.23, 1 at 3.24 and 2 at 3.45 Å), 3 C (2 at 3.48 and 1 at 3.82 Å) and 6 S at 3.76 to 4.11 Å [2 more C at 4.34 to 4.40 Å]. C has 1 N at 1.19 Å, 1 S at 1.63 Å (N–C–S 179°) and 2 Cs at 3.48 Å. N has 1 C at 1.19 Å and 4 Cs (1 at 3.23, 1 at 3.24 and 2 at 3.45 Å). S has 1 C at 1.63 Å and 6 Cs at 3.76 to 4.11 Å.", "At 300 K the mean linear coefficient is 82.7 × 10⁻⁶/K: −9.5 along a, 152 along b and 105 along c. The mean coefficient is 75.0 at 100 K and 81.2 at 200 K. By 400 K its length along an axis has changed by over 1.7%, beyond which this first-order theory isn't trusted. At face value, and if the crystal stays solid, it gives an average of 83.7 from 300 to 1000 K, which isn't counted as a result. The modes and the stiffness are kept as at 0 K, so a real crystal's coefficient usually rises further when hot.", "At 300 K the coefficient is the mean Grüneisen parameter, 1.90, times the heat capacity, 1.15 J/(K cm³), over three times the bulk modulus, 8.8 GPa by Reuss's bound, all at the volume that zero-point motion gives at 0 K. The first two multiply to the thermal pressure coefficient, by which the pressure rises at fixed volume: 2.18 MPa/K.", "The lowest third of the modes, at 44 cm⁻¹ on average and with 67% of their kinetic energy on Cs, have a Grüneisen parameter of 2.35, and add 42.5 × 10⁻⁶/K to the mean coefficient. For the middle third (100 cm⁻¹, 40% on N) those are 2.23 and 39.7, and for the highest (947 cm⁻¹, 57% on C) 0.07 and 0.5.", "If the cell were held, the thermal pressure would grow by 1.51 along a, 2.33 along b and 2.26 along c, in MPa/K. The compliances that turn that into strain, at the volume of 0 K, are S₁₁ = 66.0, S₂₂ = 77.9, S₃₃ = 68.0, S₁₂ = −17.7, S₁₃ = −30.1 and S₂₃ = −1.21 per TPa.", "Zero-point motion changes the static crystal's volume by +1.47%, and warming to 300 K by a further +6.50%. That takes the bulk modulus from the static crystal's 9.3 GPa to 4.5. The heat capacity at 300 K is 19.9 J/(K·mol of atoms) at constant volume, and 22.7 at constant pressure."]}, "run_times": {"this_calculation": ["The learned potential PET-OMat, relaxation (16 atoms): 12 s on 4 vCPUs (Intel Xeon).", "The learned potential PET-OMat, relaxation, and quasi-harmonic phonons in supercells (16-atom unit cell): 2.5 min on 4 vCPUs (Intel Xeon).", "Together these used 11 vCPU-minutes."]}}